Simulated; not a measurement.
{"formula": "SrThBr6", "space_group": "C2/m", "property": "effective masses", "method": {"name": "r²SCAN+rVV10 without spin–orbit coupling or phonons, as the bare bands' conductivity masses, averaged over each edge's carriers at 300 K", "program": "The DFT code and BoltzTraP2 26.3.1"}, "notes": ["A carrier's mass is the harmonic mean over directions.", "The distance to the next band is the least at one k-point, among the states within 0.1 eV of the edge.", "A density-of-states mass gives the effective density of states at 300 K, and can lie under the conductivity mass where a band isn't parabolic.", "Values are capped at 50 mₑ. A heavier mass is only rough, and the interpolation's noise can make it far too light.", "In reality an actinide's 5f bands are much changed by spin–orbit coupling and by correlation, which are left out, so the figures for any edge that is made of them are only a rough guide.", "Coordinates of k are in the reciprocal axes of the conventional cell.", "The remaining notes are on the crystal's structure and ground state.", "The gap of a halide in r²SCAN+rVV10 is typically 25 to 35% too narrow, by our tests.", "With spin–orbit coupling a gap in r²SCAN+rVV10 is usually too narrow, so it needn't be nearer the real one than the gap without."], "caution": "Some of these results are doubtful; see the notes after them.", "values": {"electron_mass_mₑ": 38, "electron_masses_by_direction_mₑ": {"along [101]": 25, "along b": 40, "along [10−1]": "over 50"}, "electron_mass_within_layers_mₑ": 37, "electron_density_of_states_mass_mₑ": 16, "effective_density_of_conduction_states_at_300_K_per_cm3": 1.7e+21, "conduction_bottom_at": "zone-boundary point k = (0, 1, 0.5)", "distance_to_the_next_conduction_band_eV": 0.05, "hole_mass_mₑ": 4.5, "hole_masses_by_direction_mₑ": {"at 4° from c": 3.7, "along b": 3.7, "at 4° from the normal to the bc plane": 7.9}, "hole_mass_within_layers_mₑ": 5.0, "hole_density_of_states_mass_mₑ": 8.1, "effective_density_of_valence_states_at_300_K_per_cm3": 5.8e+20, "valence_top_at": "zone-boundary point k = (0, 0, 0.5)", "distance_to_the_next_valence_band_eV": 0.0}, "structure": {"cell": {"a": 7.339, "b": 11.673, "c": 7.272, "beta": 106.02}, "sites": [["Sr", "2a", 0, 0, 0], ["Th", "2d", 0, 0.5, 0.5], ["Br", "4i", 0.2409, 0, 0.7238], ["Br", "8j", 0.2243, 0.3319, 0.7454]], "relaxed_in": "r²SCAN+rVV10", "starting_structure": "a calculated one from the Alexandria database"}, "ground_state": {"method": "r²SCAN+rVV10", "program": "dft", "energy_above_hull_meV_per_atom": 69, "magnetic_order": "none"}, "notes_on_the_results": {"notes": ["Electrons, whose edge lies at the zone-boundary point k = (0, 1, 0.5): 24.7 mₑ along [101], 39.9 along b and 76 along [10−1], with a harmonic mean of 38.1. Within the layers the mass runs from 24.7 mₑ along [101] to 76 along [10−1], with a harmonic mean of 37.3, or 33.1 with the heavier counted as 50. Their density-of-states mass, with all bands and valleys, is 16.4 mₑ. At the edge's own wavevector, the next band lies 0.07 eV higher. Among the states within 0.1 eV of the edge, that vertical distance falls to about 0.05 eV.", "HSE06 puts the conduction bottom at zone-boundary point k = (0, 1, 0), so the electrons' masses may differ from these.", "The remaining notes are on the crystal's structure and ground state.", "Another structure of this formula, one from the Materials Project in space group Pmma, lies 36 meV per atom below the crystal."], "on_the_method": {"known_error": "We have no test on bands as narrow as its electrons' and holes', whose masses depend strongly on the functional, and whose real carriers often hop as small polarons."}}, "run_times": {"this_property": ["r²SCAN+rVV10 single point with band energies, 5 runs (8 atoms, 30 k-points): from 5 s (bands at 60 k-points) to 17 s (bands at 320 k-points) on 16 vCPUs (Intel Xeon), summing to 58 s.", "BoltzTraP2, band interpolation and Boltzmann transport (8 atoms, 15 bands, 584 irreducible k-points): 12 s on 4 vCPUs (AMD EPYC).", "Together these used 16 vCPU-minutes."]}}